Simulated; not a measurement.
{"formula": "Sn3Bi2Sb6", "space_group": "R-3m", "property": "plasma frequency and Fermi velocity", "method": {"name": "r²SCAN+rVV10", "program": "The DFT code and BoltzTraP2 26.3.1", "known_error": "In our tests on 28 metals, its plasma frequencies missed the measured ones by 13% in the median and were mostly too high, most of all in the magnets Fe and FeSn, at 1.7 and 2.6 times the measured."}, "notes": ["BoltzTraP2 interpolated the bands from 10621 irreducible k-points. The sums over the Fermi surface are at 300 K, without spin–orbit coupling. The plasma frequency is Drude's, unscreened. All electrons are taken to have one mean free path λ, which isn't calculated. Correlations that make electrons heavier are left out."], "structure": {"cell": {"a": 4.402, "c": 60.374}, "sites": [["Sn", "3a", 0, 0, 0], ["Sn", "6c", 0, 0, 0.2779], ["Bi", "6c", 0, 0, 0.1807], ["Sb", "6c", 0, 0, 0.0896], ["Sb", "6c", 0, 0, 0.3632], ["Sb", "6c", 0, 0, 0.4479]], "relaxed_in": "r²SCAN+rVV10", "starting_structure": "a calculated one, made by putting other elements into a structure from the Materials Project or the Crystallography Open Database and relaxing it with the learned potential PET-OMat"}, "values": {"plasma_frequency_eV": 2.85, "rms_fermi_velocity_1e5_m_per_s": 6.93, "resistivity_times_mean_free_path_1e-16_ohm_m2": 46.3, "lowest_plasma_frequency_eV": 2.52, "highest_plasma_frequency_eV": 3.0, "resistivity_times_mean_free_path_along_best_axis_1e-16_ohm_m2": 43.4, "resistivity_times_mean_free_path_along_worst_axis_1e-16_ohm_m2": 53.5}, "ground_state": {"method": "r²SCAN+rVV10", "program": "dft", "energy_above_hull_meV_per_atom": 22, "magnetic_order": "none"}, "notes_on_the_results": {"notes": ["The plasma frequency is 3.00 eV in the ab plane and 2.52 along c, with a root mean square of 2.85. On their own k-mesh, these sums have 0.20 states per eV and atom at the Fermi level.", "The resistivity times λ is 43.4 × 10⁻¹⁶ Ω m² in the ab plane and 53.5 along c, with a harmonic mean of 46.3."]}, "run_times": {"this_property": ["r²SCAN+rVV10 single point with band energies, 20 runs (11 atoms, 169 k-points): from 10 s (bands at 30 k-points) to 2.2 min (bands at 1,770 k-points) on 16 vCPUs (AMD EPYC), summing to 21 min.", "BoltzTraP2, band interpolation and Boltzmann transport, 5 runs (11 atoms): from 3 s (6 bands, 30 irreducible k-points) to 14 s (8 bands, 1,370 irreducible k-points) on 4 vCPUs (AMD EPYC), summing to 38 s.", "BoltzTraP2, band interpolation and Boltzmann transport, 2 runs (11 atoms, 8 bands): 61 s (3,813 irreducible k-points) and 7.8 min (10,621 irreducible k-points) on 32 vCPUs.", "Together these used 10 vCPU-hours."]}}